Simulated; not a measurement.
{"formula": "Cd3Se2S", "space_group": "Cc", "property": "large polarons", "method": {"name": "r²SCAN+rVV10, by Fröhlich's model and Feynman's solution of it, from the band masses, the Born charges and the vibrations at Γ, with the response to a field in r²SCAN", "program": "dft", "known_error": "In our tests on six simple semiconductors and halides, the electrons' coupling lay within 20% of the value that follows from measurements in five (listed by Devreese, arXiv:cond-mat/0004497) and was half of it in CuCl (whose measured phonon we took from memory), and holes, edges of d or f bands and compounds of Pb, Bi or Po weren't tested."}, "notes": ["Spin–orbit coupling is left out. Where an edge is made of the levels of Se, other than s levels, it can change that carrier's mass severalfold, and the other values change with the mass.", "Masses are in electron masses, at the polar phonons' energy from each band edge, and α is the Fröhlich coupling. The model leaves out short-range forces, which can trap a carrier whatever its α.", "The remaining notes are on the crystal's structure and ground state.", "The gap in r²SCAN+rVV10 is typically 20 to 30% too narrow, by our tests."], "caution": "Some of these results are doubtful; see the notes after them.", "structure": {"cell": {"a": 7.366, "b": 12.766, "c": 7.362, "beta": 109.42}, "sites": [["Cd", "4a", 0, 0.0779, 0], ["Cd", "4a", 0.0025, 0.2439, 0.5121], ["Cd", "4a", 0.0154, 0.4163, 0.0131], ["Se", "4a", 0.3802, 0.084, 0.1332], ["Se", "4a", 0.3814, 0.2524, 0.6327], ["S", "4a", 0.3809, 0.4185, 0.1338]], "relaxed_in": "r²SCAN+rVV10", "starting_structure": "a calculated one from the Alexandria database"}, "values": {"electron_frohlich_coupling": 0.416, "electron_polaron_binding_meV": 12, "electron_polaron_mass_m_e": 0.12, "hole_frohlich_coupling": 1.09, "hole_polaron_binding_meV": 32, "hole_polaron_mass_m_e": 0.91, "mean_longitudinal_polar_phonon_meV": 29}, "ground_state": {"method": "r²SCAN+rVV10", "program": "dft", "energy_above_hull_meV_per_atom": 3, "magnetic_order": "none"}, "notes_on_the_results": {"notes": ["ε∞ is 6.17 and ε₀ is 9.58, and 1/ε∞ − 1/ε₀, as a mean over directions, is 0.0576. The longitudinal polar modes that screen most lie between 25 and 35 meV.", "Electrons, at Γ: the conductivity mass is 0.11, and α uses ⟨√m⟩² = 0.11. Summed over the polar modes, α is 0.42, and with a mean phonon of 29 meV the length √(ħ/2mω) is 34.5 Å. The polaron is bound by 12.1 meV, and its mass is 0.12.", "Holes, at Γ: the conductivity mass is 0.74, and α uses ⟨√m⟩² = 0.75, over 3 bands. Summed over the polar modes, α is 1.09, and with a mean phonon of 29 meV the length √(ħ/2mω) is 13.2 Å. The polaron is bound by 31.9 meV, and its mass is 0.91. By direction and band, the masses run from about 0.11 to 2.6 or more, so one mass stands for them only roughly. The band is no ellipsoid, and by a rough estimate its warping could change the polaron's mass by a tenth to a fifth.", "Each band within 0.12 eV of an edge is calculated out to 0.4 Å⁻¹ from it, and interpolated smoothly between the calculated directions. The conductivity mass is from the carriers' mean squared speed in those bands, by Boltzmann's weights. Their kT is set to two fifths of the phonons' energy, so that a parabolic band's current would be carried at that energy.", "For the coupling and the range of masses, a band is taken as a parabola in each direction, which understates α and the polaron's mass where it flattens further out. Where it doesn't reach the phonons' energy, the parabola is fitted where it comes nearest to that, and is rough. In the coupling, a split-off band counts by its Boltzmann factor at 300 K, or is left out if it's over 0.04 eV away and flat in some direction. A polaron's mass is the conductivity mass times the factor that Feynman's whole solution gives for the ellipsoid that best fits its band.", "With so narrow a calculated gap, ε∞ and a light band's mass can be far off, and the polarons' values with them."]}, "run_times": {"this_property": ["r²SCAN+rVV10 finite-difference Γ-point phonons with their ground state (12 atoms, 80 k-points): 6.2 min on 16 vCPUs (AMD EPYC).", "r²SCAN DFPT permittivity and Born charges with their ground state (12 atoms, 80 k-points, 6×6×6 k-mesh for the density and further k-points of its own for the field's response): 3.9 min on 16 vCPUs (AMD EPYC).", "r²SCAN+rVV10 single point with band energies (12 atoms, 3×3×3 k-mesh, bands at 105 k-points): 21 s on 16 vCPUs (AMD EPYC).", "r²SCAN+rVV10 single point with band energies, 3 runs (12 atoms, 3×3×3 k-mesh): from 15 s (bands at 8 k-points) to 3.3 min (bands at 169 k-points) on 4 vCPUs, summing to 3.8 min.", "Together these used 3.0 vCPU-hours."]}}